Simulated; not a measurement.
{"fragment": "HI", "formula": "HI", "covered_by": "O*, 12 in the cell, or 11.8 a nm²", "face": "Ru(0001)", "about": "Part of a network of reactions for the thermal atomic layer deposition of Ru on itself. The slab was cut from the crystal at rev-vdW-DF2's lattice (a = 2.711, c = 4.276 Å), and is 6.4 Å thick, with its lowest 50% of atoms held. In rev-vdW-DF2's tests of this slab with Cl, CO and an adatom, a finer k-mesh than the energies' moved an energy of adsorption by up to 0.01 eV (0.5%), a wider cell (where the site was the same) by 0.01 eV (0.6%), and more held layers by 0.07 eV (3.3%), where the percentages are of those energies' mean size.", "method": "Plane-wave PAW DFT in our DFT code. rev-vdW-DF2 made the structures and vibrations, from starts that learned potentials proposed, and r²SCAN+rVV10, optB88-vdW and RPBE are single points on those structures. optB88-vdW is close kin to rev-vdW-DF2, so their agreement shows little. RPBE has no dispersion, so it binds large fragments too weakly, to the slab and to each other. A star marks what is adsorbed. Energies are electronic, with no zero-point energy unless they say so. PET-MAD ran with D3 dispersion. The slab is Ru64, with its lowest 32 atoms held, in a cell of 1.02 nm² by 25 Å, with a dipole correction. Its k-mesh is 2×2 shifted for structures and 3×3 shifted for energies, which are extrapolated from a Gaussian smearing of 0.2 eV. Each energy had a search for lower electronic states. rev-vdW-DF2's also tested for a magnet, and the other methods have spin only where it found one. In a bond or a structure the slab's atoms are marked (s) and the layer's (l), and z is from the slab's highest atom under the layer alone. Atoms count as bonded within 1.22 times the sum of their covalent radii plus 0.1 Å, and hollows of different stacking aren't told apart. Wavenumbers are with the slab held still, so by the reduced mass the stretch of a bond to one of its atoms is too low, by up to about half where that atom is much the lighter. The layer is held still too, so the stretch of a heavy atom's bond to one of its light atoms can be several times too low. The layer's copies are spectators, and whatever the equation names is added to them. Every structure has that same count, which stay whole on the slab but are arranged anew, and its energy is taken against the layer alone, as its own search arranged it, which needn't be the lowest way. What is added can squeeze the spectators into the rest of a small cell, which can cost more than on a wide face at this coverage. Only a metal atom that is added, bare or in a complex, may bond to spectators, and not if one of its ligands is their like. Any other bond to one counts as another species, and so as another step. Whether such a layer would form, or last at a process's temperature, isn't tested here.", "the_layer_alone_in_rev-vdW-DF2": {"copies_by_their_bonds": {"O to 3 Ru": 12}}, "known_errors": ["Against 9 binding energies of H, O and small molecules on Ru, Rh and Ir, derived from measurements, the mean absolute error was 0.33 eV (29% of the mean size) in rev-vdW-DF2, 0.49 (43%) in r²SCAN+rVV10, 0.33 (29%) in optB88-vdW and 0.29 (25%) in RPBE. In rev-vdW-DF2, all of them were too strong. RPBE's error is mostly that of NH₃ and two alkanes, which it binds too weakly or not at all. In rev-vdW-DF2, 7 differences between them of over 0.2 eV (0.61 on average) were 25% off, and 100% had the right sign. So rev-vdW-DF2 missed our pass mark (0.2 eV and 25%, with differences under 50% off and 85% right in sign). Trends between faces are barely tested. No measured case had a halogen, a precursor or a large ligand, or was on Mo or a compound.", "That check is of clean faces. Among spectators only two values were checked, water's binding among O on Ru and CO's barrier to burning among O on Rh (with 0.44 of a layer, against the measured 0.5), and the mean absolute error was 0.18 eV (20% of the mean size) in rev-vdW-DF2, 0.33 (37%) in r²SCAN+rVV10, 0.18 (21%) in optB88-vdW and 0.27 (30%) in RPBE. These are too few for a pass.", "A lower arrangement may exist. A fragment that is no step's reactant has seldom had such a start.", "Of 161 random states and tops on covered faces, a search twice as long from another seed found one lower by over 0.1 eV for 29 (18%), by 1.12 eV at most, and only a higher one for 25. It found one for 1 of the 2 that had none.", "In 14 random cases with no spin in the narrower cells, VASP's r²SCAN+rVV10 gave the saddles' heights over their two ends within 0.008 eV of this program's on average (1.0% of their mean size), and 0.04 eV at worst."], "search": "The learned potential PET-MAD relaxed 56 starts, and then 32 changes to the lowest. Some were set aside, as it bonded to a spectator (17 starts); it broke up (16 starts). Another learned potential relaxed the lowest again. DFT relaxed 5 of the proposed structures.", "reaction": "HI(g) → HI*", "its_energy_eV": {"covered": {"rev-vdW-DF2": -0.56, "r²SCAN+rVV10": -0.72, "optB88-vdW": -0.58, "RPBE": 0.2, "range": "0.92 eV, 179% of their mean size (0.16 eV without RPBE)", "signs": "differ, but only by RPBE's"}, "clean": {"rev-vdW-DF2": -0.78, "r²SCAN+rVV10": -0.9, "optB88-vdW": -0.77, "RPBE": -0.17}}, "rise_from_the_clean_face_eV": {"rev-vdW-DF2": 0.22, "r²SCAN+rVV10": 0.18, "optB88-vdW": 0.19, "RPBE": 0.38, "range": "0.20 eV, 82% of their mean size (0.04 eV without RPBE)", "signs": "agree"}, "in_rev-vdW-DF2": {"bonded": "I to 1 Ru", "bonded_on_the_clean_face": "I to 1 Ru", "bonds_to_the_slab_Å": {"I1–Ru(s)": [2.75]}, "own_bonds_Å": {"I1–H2": 1.65}, "bader_charge_e": 0.28, "bader_charges_e": {"I1": 0.25, "H2": 0.03}, "work_function_eV": {"the_layer_alone": 6.48, "with_it": 5.69}, "wavenumbers_cm-1": "45 46 96 234 443 2027", "to_the_nearest_spectators_Å": ["H2–O(l) 2.14", "I1–O(l) 3.39", "I1–O(l) 3.41"], "structure_Å": "I1 0.00 0.00 2.66; H2 -1.43 -0.81 2.82; Ru(s) -0.01 0.02 -0.09; O(l) -2.66 -1.50 1.20; O(l) 0.00 3.06 1.19; O(l) 2.68 -1.50 1.18"}, "doubts": ["Some of these results are doubtful; see the notes after them."], "notes_on_the_results": {"doubts": ["In rev-vdW-DF2 2 of 3 starts of HI* on the clean face didn't stay as they were. The lowest of those became H* + I*, 2.30 eV below the given state, which may be short-lived."]}, "run_times": ["a search for a fragment's layers with the learned potential PET-MAD (82 atoms): 707 s on 16 vCPUs (AMD EPYC).", "anneals by molecular dynamics, and relaxations with a learned potential, and not DFT (76 atoms): 113 s on one shared H100.", "relaxations with a learned potential, and not DFT, 2 runs (76 to 78 atoms): 1 to 2 s each on one shared H100.", "rev-vdW-DF2 relaxation of a slab in our DFT code, 9 runs (76 to 78 atoms): 34 to 327 s each on 16 vCPUs (AMD EPYC, Intel Xeon).", "rev-vdW-DF2 single point on a slab in our DFT code, with a search for lower electronic states, 4 runs (76 to 78 atoms): 18 to 314 s each on 16 vCPUs (AMD EPYC).", "a search for a fragment's poses with the learned potential PET-MAD (66 atoms): 152 s on 16 vCPUs (AMD EPYC).", "a search for a fragment's poses among spectators with the learned potential PET-MAD (78 atoms): 387 s on 16 vCPUs (Intel Xeon).", "r²SCAN+rVV10 single point on a slab in our DFT code, with a search for lower electronic states, 2 runs (76 to 78 atoms): 155 to 489 s each on 16 vCPUs (AMD EPYC, Intel Xeon).", "optB88-vdW single point on a slab in our DFT code, with a search for lower electronic states, 2 runs (76 to 78 atoms): 57 to 123 s each on 16 vCPUs (AMD EPYC, Intel Xeon).", "RPBE single point on a slab in our DFT code, with a search for lower electronic states, 2 runs (76 to 78 atoms): 37 to 174 s each on 16 vCPUs (AMD EPYC, Intel Xeon).", "rev-vdW-DF2 force constants of an adsorbate by finite differences in our DFT code (78 atoms): 204 s on 16 vCPUs (AMD EPYC)."]}